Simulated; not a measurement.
{"formula": "Ba4Cu", "space_group": "Cmce", "property": "magnetic moments under pressure", "method": {"name": "r²SCAN+rVV10, from cells of slightly less and more volume with the shape and atoms relaxed, at 0 K", "program": "dft", "known_error": "In our tests of r²SCAN on three strongly magnetic metals, the net moment's fall with pressure was within 12% of the measured one in two of them, but three times too small in YFe₂, and in 29 crystals whose d ln m/d ln V was 1 or more, another meta-GGA found no magnetic order in half, and typically differed by a factor of two in the rest."}, "notes": ["The remaining notes are on the crystal's structure and ground state.", "r²SCAN+rVV10 can give a metal moments that are too large, or that the real one lacks, and can choose the wrong order."], "values": {"log_moment_slope_with_log_volume": null, "hydrostatic_bulk_modulus_GPa": null}, "structure": {"cell": {"a": 9.191, "b": 15.889, "c": 7.351}, "sites": [["Ba", "8e", 0.25, 0.0843, 0.25], ["Ba", "8f", 0, 0.1647, 0.7441], ["Cu", "4a", 0, 0, 0]], "relaxed_in": "r²SCAN+rVV10", "starting_structure": "a calculated one from the Alexandria database"}, "ground_state": {"method": "r²SCAN+rVV10", "program": "dft", "energy_above_hull_meV_per_atom": 35, "magnetic_order": "ferromagnetic"}, "notes_on_the_results": {"notes": ["The moments end in another state, even with no strain, so the numbers that follow may be far off, and don't count as results. With 2% less and more volume (steps of 0.02 in ln V), and the shape and atoms relaxed, in the same magnetic order, the pressure changes by +0.22 and −0.21 GPa, which is a bulk modulus of 10.7 GPa. Each 1% of volume changes a by 0.29%, b by 0.36% and c by 0.35%. The integral of the spin density's size, which is 0.51 μB per atom, changes by +0.19% when squeezed and by −0.34% when stretched, so d ln m/d ln V is −0.13. The net moment changes by −0.010 and +0.007 μB per formula unit."]}, "run_times": {"this_property": ["r²SCAN+rVV10 relaxation in a fixed cell, 6 runs (10 atoms, 160 k-points, spin-polarised): from 35 s (1 step) to 73 s (3 steps) on 16 vCPUs, summing to 5.2 min."]}}